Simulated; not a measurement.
{"formula": "Cd2Sn2SbP3", "space_group": "C2", "property": "Mössbauer parameters", "of": {"nucleus": "119Sn"}, "method": {"name": "r²SCAN+rVV10", "program": "dft", "known_error": "In our tests its isomer shifts missed 27 measured ones by 0.12 mm/s on average, and its splittings were typically a quarter off, and too large for tin(II)."}, "notes": ["The parameters are for atoms at rest. Velocities are for the γ ray of 23.87 keV. The splitting has the sign of eQVzz, for the excited level's tabulated quadrupole moment Q of −132 mb (Stone, IAEA, INDC(NDS)-0833, 2021).", "The isomer shift is against CaSnO₃ or SnO₂, from the density at the nucleus by a straight line that is fitted to the measured shifts of 27 sites. How well it ranks similar crystals hasn't been tested.", "Spin–orbit coupling is left out, which can move the gradients at and beside Sn and Sb. In our tests it moved some heavy elements' by next to nothing, and Bi's in Bi₂Se₃ by over half.", "The remaining notes are on the crystal's structure and ground state.", "The ground state's two gaps alone don't show whether spin–orbit coupling has inverted the bands."], "caution": "The crystal's structure or ground state is in some doubt; see the notes after the results.", "values": {"sites": {"Sn": {"isomer_shift_mm_per_s": 1.72, "quadrupole_splitting_mm_per_s": 0.17, "Vzz_1e21_V_per_m2": -1.97, "asymmetry": 0.67, "Vzz_axis": "at 53° to its shortest bond (to P)"}}}, "structure": {"cell": {"a": 13.273, "b": 6.029, "c": 6.097, "beta": 116.65}, "sites": [["Cd", "4c", 0.1358, 0, 0.8632], ["Sn", "4c", 0.1286, 0.5332, 0.3909], ["Sb", "2a", 0, 0.2603, 0], ["P", "2b", 0, 0.7672, 0.5], ["P", "4c", 0.2505, 0.2739, 0.7393]], "relaxed_in": "r²SCAN+rVV10", "starting_structure": "a calculated one from the Open Quantum Materials Database"}, "ground_state": {"method": "r²SCAN+rVV10", "program": "dft", "energy_above_hull_meV_per_atom": 25, "magnetic_order": "none"}, "notes_on_the_results": {"notes": ["By Löwdin's projections, Sn's valence shell holds 1.29 s and 2.25 p electrons, of which the p orbital along the axis of Vzz holds 0.79 electrons, and the two across it 0.73 each on average. These counts move charge from anions to cations, so they compare only between sites with like neighbours, and to about 0.03 electron. In our tests an imbalance of under 0.2 electron followed the gradient poorly. In a few test crystals an s electron was worth about +3.6 mm/s of shift, and a p electron −0.4.", "The remaining notes are on the crystal's structure and ground state.", "In r²SCAN+rVV10, a gap as narrow as this crystal's is often half the real one, or less."]}, "run_times": {"this_property": ["r²SCAN+rVV10 single point with electric field gradients (8 atoms, 200 k-points): 25 s on 4 vCPUs (AMD EPYC).", "r²SCAN+rVV10 single point (8 atoms, 200 k-points): 37 s on 4 vCPUs (AMD EPYC).", "Together these used 4.1 vCPU-minutes."]}}